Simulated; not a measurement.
{"formula": "Ca5Al2P6", "space_group": "Pbam", "property": "point defect", "of": {"defect": "Se on P's site", "site": ["P", "4h", 0.1594, 0.1008, 0.5]}, "method": {"name": "HSE06 supercell at one k-point, with the atoms held where r²SCAN left them after a search in PBEsol, and corrected for its size", "program": "VASP 6.6.1, with our DFT code for the band gap and the permittivities, and pydefect 0.10.1 for the correction"}, "notes": ["Charges from +1 to −1 were calculated, in a supercell of 78 atoms whose images lie 11.1 Å apart. There, at one mean-value k-point, away from Γ, VASP relaxed twelve defect structures with PBEsol, and then, with r²SCAN, the best at each charge that the defect held. A relaxation stops, often at its first step in the second functional, once it is predicted to gain under 4 meV more in the first or 8 meV in the second, and that gain is counted. One that runs out of steps may have up to 50 meV left. The size correction (after Kumagai and Oba) uses a static permittivity of 14.8 to 16.6 by axis. Of three sites it is on the one that is lowest at a charge of +1, by 0.31 and 0.95 eV in PBEsol. Its other charges were started only there, and on another site its levels may differ.", "Only the nearest neighbours are listed, so longer bonds may be left out."], "caution": "Some of these results are doubtful; see the notes after them.", "structure": {"cell": {"a": 11.111, "b": 12.765, "c": 4.026}, "sites": [["Ca", "2a", 0, 0, 0], ["Ca", "4g", 0.0891, 0.2536, 0], ["Ca", "4g", 0.1782, 0.5101, 0], ["Al", "4h", 0.1707, 0.7115, 0.5], ["P", "4g", 0.1592, 0.8134, 0], ["P", "4h", 0.0139, 0.4121, 0.5], ["P", "4h", 0.1594, 0.1008, 0.5]], "relaxed_in": "r²SCAN", "starting_structure": "a calculated one from the Alexandria database"}, "values": {"host_band_gap_eV": 1.19, "stable_charges": null, "transition_levels": [{"charges": "+1/-1", "above_valence_band_eV": null, "below_conduction_band_eV": null}]}, "ground_state": {"method": "r²SCAN", "program": "our DFT code", "energy_above_hull_meV_per_atom": 12, "magnetic_order": "none"}, "notes_on_the_results": {"notes": ["VASP then ran HSE06 on four of the defect's structures and on the perfect cell, with the atoms held. Those are the states that were stable in r²SCAN or might become so, and the hybrid hasn't tested any other charge. The valence-band top is the perfect cell's highest level, moved by r²SCAN's step from its k-point to the true top, and the gap of 1.2 eV is HSE06's by our DFT code.", "As the Fermi level rises through the gap, the defect's charge seems to go from +1 to −1. (+1/−1) isn't settled: at a charge of 0, the study in r²SCAN, with self-interaction taken out, traps its electron, and the hybrid binds it less than that study does, and by under 0.6 eV if at all, on a structure from that study. Whatever that state's energy, the charges +1 and −1 cross 0.87 eV above the valence-band top and 0.33 eV below the conduction-band bottom, so the donor level is at least that deep. The charge of −1 may not be stable at all, since the state at a charge of 0 may lie lower.", "Counting from the valence-band top, the study from r²SCAN's energies, in the same gap, has (+1/0) at 0.79 eV; (0/−1) at 0.89 eV. That study's energy at a charge of 0 isn't plain r²SCAN's, whose self-interaction tends to spread a carrier. The trapped electron's energy is taken from its orbital, as calculated in the same structure without that carrier. Not all of that study's levels are settled.", "At a charge of +1, it has 1 Al at 2.51 Å and 4 Ca at 3.00 Å, where P had 1 Al at 2.36 Å and 4 Ca at 2.91 to 2.94 Å. At a charge of −1, it has 1 Al at 2.73 Å and 6 Ca at 2.95 to 3.04 Å, where P had 1 Al at 2.36 Å and 6 Ca at 2.91 to 2.97 Å.", "With self-interaction taken out, the study in r²SCAN traps an electron 0.40 eV from the conduction-band bottom, at a charge of 0. Methods can differ by half an eV or more on such a carrier, even on one structure.", "These further numbers aren't settled. A state at a charge of 0 isn't counted, since a carrier is bound less than in r²SCAN with its self-interaction taken out. If it is counted, then by HSE06's own states, at +1, 0 and −1, the metastable (+1/0) lies 0.25 eV below the conduction-band bottom.", "The remaining notes are on the crystal's structure and ground state.", "At its size, the gap in r²SCAN is typically 20 to 40% too narrow, by our tests, and can be under half the real one."], "on_the_method": {"known_error": "Twenty donors' levels were 0.13 eV from measured ones on average, but the eight deeper than 0.1 eV were 0.3 off and the worst 1.2."}}, "run_times": {"this_property": ["Our DFT code, r²SCAN single point (26 atoms, 20 k-points): 8 s on 4 vCPUs (AMD EPYC).", "Our DFT code, HSE06 single point with band energies (26 atoms, 32 k-points, bands at 2 k-points): 3.2 min on 32 vCPUs (AMD EPYC).", "Our DFT code, r²SCAN single point with band energies (26 atoms, 63 k-points, bands at 4 k-points): 7 s on 16 vCPUs (AMD EPYC).", "Our DFT code, r²SCAN DFPT Γ-point phonons, permittivity and Born charges with their ground state (26 atoms, 48 k-points, 144-point k-mesh for the density and further k-points of its own for the field's response): 5.3 min on 16 vCPUs (AMD EPYC).", "pydefect, finite-size charge corrections, 20 runs: 2 to 3 s each on 4 vCPUs, summing to 52 s.", "Its runs, timed or not, include those on the perfect crystal, and the semilocal search for the defect's structures."]}}